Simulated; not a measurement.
{"formula": "Pd6Au2Sb", "space_group": "C2/m", "property": "plasma frequency and Fermi velocity", "method": {"name": "r²SCAN", "program": "The DFT code and BoltzTraP2 26.3.1", "known_error": "In our tests on 28 metals, its plasma frequencies missed the measured ones by 13% in the median and were mostly too high, most of all in the magnets Fe and FeSn, at 1.7 and 2.6 times the measured."}, "notes": ["BoltzTraP2 interpolated the bands from 2896 irreducible k-points. The sums over the Fermi surface are at 300 K, without spin–orbit coupling. The plasma frequency is Drude's, unscreened. All electrons are taken to have one mean free path λ, which isn't calculated. Correlations that make electrons heavier are left out."], "structure": {"cell": {"a": 8.73, "b": 4.126, "c": 8.353, "beta": 105}, "sites": [["Pd", "4i", 0.0091, 0, 0.3326], ["Pd", "4i", 0.3393, 0, 0.4446], ["Pd", "4i", 0.3431, 0, 0.1066], ["Au", "4i", 0.3163, 0, 0.7616], ["Sb", "2a", 0, 0, 0]], "relaxed_in": "r²SCAN", "starting_structure": "a calculated one from the Alexandria database"}, "values": {"plasma_frequency_eV": 3.91, "rms_fermi_velocity_1e5_m_per_s": 4.19, "resistivity_times_mean_free_path_1e-16_ohm_m2": 15.1, "lowest_plasma_frequency_eV": 3.61, "highest_plasma_frequency_eV": 4.27, "resistivity_times_mean_free_path_along_best_axis_1e-16_ohm_m2": 13.2, "resistivity_times_mean_free_path_along_worst_axis_1e-16_ohm_m2": 16.8}, "ground_state": {"method": "r²SCAN", "program": "dft", "energy_above_hull_meV_per_atom": 65, "magnetic_order": "none"}, "notes_on_the_results": {"notes": ["The plasma frequency is 4.27 eV at 14° from [10−1], 3.82 at 11° from [101] and 3.61 along b, with a root mean square of 3.91. On their own k-mesh, these sums have 0.54 states per eV and atom at the Fermi level.", "The resistivity times λ is 13.2 × 10⁻¹⁶ Ω m² at 16° from c, 15.7 at 16° from the normal to the bc plane and 16.8 along b, with a harmonic mean of 15.1."]}, "run_times": {"this_property": ["r²SCAN single point with band energies, 9 runs (9 atoms, 300 k-points): from 12 s (bands at 320 k-points) to 25 s (bands at 1,024 k-points) on 16 vCPUs (AMD EPYC), summing to 2.8 min.", "BoltzTraP2, band interpolation and Boltzmann transport, 4 runs (9 atoms, 7 bands): from 6 s (164 irreducible k-points) to 55 s (2,896 irreducible k-points) on 4 vCPUs (AMD EPYC), summing to 77 s.", "Together these used 49 vCPU-minutes."]}}